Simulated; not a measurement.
{"formula": "CuCoSe4", "space_group": "P2_1/c", "property": "relaxed structure and formation energy", "method": {"name": "r²SCAN", "program": "dft", "known_error": "On magnetic metals in our tests, it missed measured formation enthalpies by 0.08 eV per atom and volumes by 2% on average. Its competing phases and elements may have used any of our builds. Put on one zero, their energies agreed within 0.13 meV per atom in nine of ten, but about one magnetic run in fifty ended in another state."}, "notes": ["A learned potential took the relaxation's first steps, and DFT finished it. No distortion of lower symmetry was looked for, except any that an order of spins or orbitals brings, so the crystal may be unstable against one.", "The hull is built from a list of measured and predicted phases of these elements, in the same method. Most of those were relaxed by a learned potential and then loosely by DFT, which in a few left the potential's cell as it was.", "In our tests the cohesive energies of 22 transition metals missed by 0.4 eV per atom on average, and a compound carries its elements' errors in proportion.", "The states at the Fermi level are averaged over about 0.1 eV.", "A label such as Se1 counts that element's sites, in the structure's order.", "The formation energy is relative to fcc Cu, ferromagnetic fcc Co (lower in r²SCAN than its usual form) and trigonal Se.", "Our list of phases has no other structure of this formula, so none was compared.", "Without a U, r²SCAN can turn an insulating sulfide or selenide with moments into a metal, as r²SCAN did GaV₄S₈ in our tests, though most such metals had no gap in HSE06 either.", "r²SCAN can give a metal moments that are too large, or that the real one lacks, and can choose the wrong order."], "values": {"formation_energy_eV_per_atom": -0.227, "energy_above_hull_meV_per_atom": 18, "cohesive_energy_eV_per_atom": 3.35, "band_gap_eV": 0.0, "states_at_fermi_level_per_eV_per_atom": 0.34, "unenhanced_sommerfeld_coefficient_mJ_per_K2_per_mol_of_atoms": 0.81, "density_g_per_cm3": 6.77, "volume_Å3_per_atom": 17.92, "magnetic_order": "ferromagnetic", "kind_of_order_is_decided_in_this_method": true, "net_moment_μB_per_formula_unit": 0.36, "dimensions_of_bonding": 3, "is_polar": false, "nearest_neighbours_Å": {"Se–Se": 2.38, "Co–Se": 2.42, "Cu–Se": 2.51}, "neighbours": {"Cu": "6 Se (2 at 2.51, 2 at 2.54 and 2 at 2.66 Å) [CuSe₆ octahedron, angles 85 to 95°]", "Co": "6 Se (2 at 2.42, 2 at 2.44 and 2 at 2.45 Å) [CoSe₆ octahedron, angles 86 to 94°]", "Se1": "1 Se at 2.38 Å, 1 Co at 2.45 Å and 2 Cu at 2.51 and 2.54 Å", "Se2": "2 Co at 2.42 and 2.44 Å, 1 Se at 2.43 Å and 1 Cu at 2.66 Å"}, "lowest_mixture_of_other_formulas": [{"formula": "CuCo2Se4", "space_group": "Fd-3m", "share_of_atoms": 0.583, "formation_energy_eV_per_atom": -0.361, "structure_is_by_analogy": true}, {"formula": "Se", "share_of_atoms": 0.25}, {"formula": "CuSe", "space_group": "P-3m1", "share_of_atoms": 0.167, "formation_energy_eV_per_atom": -0.203, "structure_is_from": "our own calculations"}], "energy_above_that_mixture_meV_per_atom": 18}, "structure": {"cell": {"a": 6.083, "b": 5.94, "c": 5.953, "beta": 91.32}, "sites": [["Cu", "2a", 0, 0, 0], ["Co", "2d", 0.5, 0, 0.5], ["Se", "4e", 0.1238, 0.1072, 0.3906], ["Se", "4e", 0.3983, 0.6257, 0.374]], "relaxed_in": "r²SCAN", "before_relaxation": {"source": "a guess, made by putting other elements into another crystal's structure, and relaxing or resizing it with learned potentials", "space_group": "P2_1/c", "cell": {"a": 6.04, "b": 5.995, "c": 5.972, "beta": 90.7}, "sites": [["Cu", "2a", 0, 0, 0], ["Co", "2d", 0.5, 0, 0.5], ["Se", "4e", 0.1267, 0.1051, 0.3908], ["Se", "4e", 0.3982, 0.6252, 0.3755]]}}, "notes_on_the_results": {"notes": ["Through its 6 Se, Cu shares corners with 4 Cu (Cu–Se–Cu 113°) and 8 Co. Through its 6 Se, Co shares corners with 8 Cu and 4 Co (Co–Se–Co 120°).", "The relaxed crystal is itself among the listed phases, one built by analogy with a form of CuMnSe₄."]}, "run_times": {"relaxation_and_ground_state": ["The learned potential PET-OMat, first guess at the structure, which DFT may not use (12 atoms): 9 s on 4 vCPUs (AMD EPYC).", "r²SCAN single point, 2 runs (12 atoms): 15 s (200 k-points, light settings) and 26 s (48 k-points, spin-polarised) on 4 vCPUs (AMD EPYC).", "r²SCAN single point, 30 runs (spin-polarised): from 12 s (12 atoms, 240 k-points, light settings) to 3.6 min (48 atoms, 128 k-points) on 16 vCPUs, summing to 23 min.", "r²SCAN relaxation, 6 runs (spin-polarised): from 31 s (12 atoms, 200 k-points, 6 steps) to 3.2 min (48 atoms, 48 k-points, 6 steps) on 16 vCPUs (AMD EPYC), summing to 9.1 min.", "r²SCAN single point with band energies (12 atoms, 512 k-points, bands at 311 k-points, spin-polarised): 65 s on 16 vCPUs (AMD EPYC).", "Together these used 9.0 vCPU-hours."]}}